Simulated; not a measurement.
{"formula": "Fe8Ge2B3", "space_group": "Pmmn", "property": "orbital make-up of the electronic states", "method": {"name": "r²SCAN, with Löwdin's projections of the states", "program": "our DFT code", "known_error": "In our tests on 61 crystals, our DFT code and VASP agreed within 0.05 eV on a centre and 1 point on a share nine times in ten, but another choice of orbitals often changes a share by 10 to 60% of itself, and typically moves a centre by 0.1 eV, or by 0.3 for an early metal's d and 0.7 for a metal's p."}, "notes": ["Our DFT code projects the states on free atoms' orbitals, made orthogonal by Löwdin's method, and our own script averages over energy, so counts and shares are approximate.", "A shell's centre is the mean energy of the middle 80% of its filled states, over all its element's atoms, and its marks are the means around their 10% and 90% points. Its count includes its share of the bonds, so a formally empty shell has one too.", "Energies are from the Fermi level, and states are counted down to −12 eV, or −17 for Ge 4s, Ge 4p and B 2p. A shell may have gaps between its marks, so its centre is a mean and needn't be a level. Weight in a distant band can pull a mark far out, and the centre too.", "Densities of states are of both spins, and are converged to about 5%, except beside narrow peaks and in dips. Those at the Fermi level are averaged over about 0.1 eV, so beside a steep edge they take in its tail.", "The rest of the states lies in shells that aren't named, such as most elements' outer s, or in no orbital, as between the atoms. Most metals' empty p shells aren't projected on, so their neighbours' counts and shares take in part of that weight.", "The remaining notes are on the crystal's structure and ground state.", "r²SCAN puts the magnetic metals Cr, Fe and Co too low in energy beside many of their compounds, so one that has been made can seem unstable, most of all where that element is among its competing phases.", "r²SCAN can give a metal moments that are too large, or that the real one lacks, and can choose the wrong order."], "values": {"filled_shells": {"Fe 3d": {"electrons_per_atom": 6.8, "centre_eV": -2.94, "lower_mark_eV": -5.4, "upper_mark_eV": -1.0}, "Ge 4s": {"electrons_per_atom": 1.4, "centre_eV": -10.04, "lower_mark_eV": -12.0, "upper_mark_eV": -4.8}, "Ge 4p": {"electrons_per_atom": 3.2, "centre_eV": -4.6, "lower_mark_eV": -7.8, "upper_mark_eV": -1.7}, "B 2p": {"electrons_per_atom": 2.8, "centre_eV": -5.31, "lower_mark_eV": -9.3, "upper_mark_eV": -2.2}}, "states_at_the_fermi_level_per_eV_per_atom": 0.46, "mean_states_per_eV_per_atom_in_ranges_from_the_fermi_level": {"−1.5 to 0 eV": 0.55, "−0.3 to 0 eV": 0.47, "0 to 0.3 eV": 0.47, "0 to 1.5 eV": 0.75}, "shares_at_the_fermi_level_percent": {"Fe 3d": 80, "Ge 4p": 7, "B 2p": 6, "Ge 4s": 1, "the rest": 6}, "states_at_the_fermi_level_per_eV_per_atom_of_its_element": {"Fe 3d": 0.6, "Ge 4s": 0.025, "Ge 4p": 0.21, "B 2p": 0.13}}, "structure": {"origin_choice": 2, "cell": {"a": 2.932, "b": 14.853, "c": 6.199}, "sites": [["Fe", "2a", 0.25, 0.25, 0.0797], ["Fe", "2b", 0.25, 0.75, 0.2892], ["Fe", "4e", 0.25, 0.0321, 0.2133], ["Fe", "4e", 0.25, 0.1106, 0.6349], ["Fe", "4e", 0.25, 0.6636, 0.6585], ["Ge", "4e", 0.25, 0.6197, 0.0387], ["B", "2a", 0.25, 0.25, 0.4706], ["B", "4e", 0.25, 0.5304, 0.5356]], "relaxed_in": "r²SCAN", "starting_structure": "a guess, made by putting other elements into another crystal's structure, and relaxing or resizing it with learned potentials"}, "ground_state": {"method": "r²SCAN", "program": "our DFT code", "energy_above_hull_meV_per_atom": 35, "magnetic_order": "ferromagnetic"}, "notes_on_the_results": {"notes": ["Within 1.5 eV of the Fermi level the density of states, per eV and atom and averaged over about 0.1 eV, is highest (1.21) at +1.45 eV. Within 1.5 eV of the Fermi level it is lowest (0.46) at the Fermi level."]}, "run_times": {"this_property": ["Our DFT code, r²SCAN single point with density of states (26 atoms, 216 k-points, 1,210-point k-mesh for the density of states, spin-polarised): 3.9 min on 16 vCPUs (AMD EPYC)."]}}